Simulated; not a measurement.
{"formula": "Ni4As3SeS4", "space_group": "R3", "property": "magnetocrystalline anisotropy and orbital moments", "method": {"name": "r²SCAN with spin–orbit coupling, in the projected form, by second variation, summed by tetrahedra, without the spins' canting", "program": "dft", "known_error": "On 20 ferromagnetic metals in our tests, given their measured structures and orders, it had the measured easy direction for 16 and the anisotropy constant within a factor of two for 10, but another order can reverse its sign. r²SCAN has no unique form for spins that can tilt. On 60 random magnets with small cells, in the DFT code but with smearing, older PAW data and coarser k-meshes, the spin–orbit part in its multicollinear form, which we trust less, differed from the projected form's by a median of 21%, and had the other sign for 6."}, "notes": ["The anisotropy is for 0 K, and includes the dipolar energy. We haven't tested the orbital moments against measurements.", "The remaining notes are on the crystal's structure and ground state.", "r²SCAN can give a metal moments that are too large, or that the real one lacks, and can choose the wrong order."], "caution": "Some of these results are doubtful; see the notes after them.", "values": {"anisotropy_constant_MJ_per_m3": 0.042, "anisotropy_energy_meV_per_magnetic_atom": 0.016, "easy_axis": "[0.08 1 −0.47]", "hard_axis": "[1 0.56 0.18]", "direction_is_clear_of_the_k_point_error": false, "spin_magnetisation_T": 0.07, "orbital_moments_μB": {"spins along [0.08 1 −0.47]": {"Ni1": 0.012, "Ni2": 0.045}, "spins along [−0.42 0.55 1]": {"Ni1": 0.014, "Ni2": 0.045}}}, "structure": {"cell": {"a": 8.118, "c": 9.862}, "sites": [["Ni", "3a", 0, 0, 0], ["Ni", "9b", 0.0087, 0.509, 0.995], ["As", "9b", 0.0124, 0.2547, 0.8686], ["Se", "3a", 0, 0, 0.6091], ["S", "3a", 0, 0, 0.3806], ["S", "9b", 0.0931, 0.6815, 0.7907]], "relaxed_in": "r²SCAN", "starting_structure": "a calculated one, made by putting other elements into a structure from the Materials Project or the Crystallography Open Database and relaxing it with the learned potential PET-OMat"}, "ground_state": {"method": "r²SCAN", "program": "dft", "energy_above_hull_meV_per_atom": 29, "magnetic_order": "ferrimagnetic", "kind_of_order_is_decided_in_this_method": false}, "notes_on_the_results": {"notes": ["In the calculated order, spins are opposed in 2/3 of the Ni2–Ni2 pairs at 3.95 Å and in 2/3 at 4.00 Å. An element's sites are numbered as they come in the structure. The real crystal's pattern can be another.", "Spin–orbit coupling is added to the collinear state by second variation. In r²SCAN the spin moments within atomic spheres are Ni1 0.20; Ni2 0.78 and −0.80; S1 0.03; S2 0.08 and 0.00 μB.", "The easiest direction comes out as [0.08 1 −0.47]. Spins along [−0.42 0.55 1] cost 0.0165 meV per magnetic atom more, and along [1 0.56 0.18], the hardest, 0.0250. The barrier between the first two is K = 0.042 MJ/m³, to within about 0.046 from the k-points and how they are summed. K is too near its error, so which direction is easier isn't settled. The order has less symmetry than the crystal, and these directions are for one of its domains.", "In meV per magnetic atom, the energy along [−0.42 0.55 1] less that along [0.08 1 −0.47] is made of +0.0143 from spin–orbit coupling in second variation with smearing, +0.0035 from removing the smearing and −0.0014 from the dipolar fields between the atoms (without a sample's shape). Half the change in each element's spin–orbit energy is Ni −0.0106, As +0.0095, Se +0.0101, S +0.0049. That splits what two elements cause together equally between them, and would add up to the first part if second order were exact.", "Orbital moments are means over a site's atoms, projected on orthogonalised (Löwdin) atomic orbitals, in second variation, and positive where parallel to the atom's spin.", "The anisotropy field 2|K|/M would be 1.62 T and the hardness 3.52, but no field, magnetic hardness or energy product is given as a value, since K's sign isn't settled.", "The dipolar part is summed over the spin density of the run without spin–orbit coupling. It leaves out each atom's field on itself, taking an atom to be all the points that lie nearest to it.", "In its projected form, r²SCAN sees the spin density only along the direction that is being tested, so a tilt of the spins away from that direction has no exchange field. Symmetry lets the spins cant when they lie along some of these directions. The projected form leaves out the energy of that canting, which can exceed the whole anisotropy, and reverse its sign.", "The finest k-mesh has 1,792 points. The directions' energies are summed on it by tetrahedra, which have no smearing but converge more slowly with the k-mesh. The density, the spin and orbital moments and the elements' shares have a Gaussian smearing of 0.1 eV. The PAW data and the cutoff, of 528 eV, are the defaults of the DFT code.", "The remaining notes are on the crystal's structure and ground state.", "The magnetic order is undecided, since most of the net moment is that of Ni spins, alone or in chains or layers, on which the other spins' couplings largely cancel, and no order was obtained that differs only in that these alternate.", "A non-collinear magnetic order, of which none was calculated, is likely to be lower.", "In its magnetic order, a distortion strains the crystal by up to 0.3%, which is averaged out in the structure that is given."]}, "run_times": {"this_property": ["r²SCAN single point (12 atoms, 224 k-points, spin-polarised): 77 s on 8 vCPUs (Intel Xeon).", "NumPy and SciPy, dipolar sum over the spin density: 5 s on 8 vCPUs (Intel Xeon).", "r²SCAN single point with force-theorem magnetic anisotropy, continued from the converged state (12 atoms, 224 k-points, 1,792-point k-mesh for the non-self-consistent bands, spin-polarised): 13 min on 8 vCPUs (Intel Xeon).", "Together these used 1.9 vCPU-hours."]}}